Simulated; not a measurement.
{"step": "cyclo[CH(SiI)CHCHCHCH]* → (Cp)* + SiI*", "abbreviations": {"Cp": "cyclopentadienyl, C5H5"}, "face": "CoSi₂(111)", "about": "Part of a network of reactions for the thermal atomic layer deposition of CoSi2 on itself. The slab was cut from the crystal at rev-vdW-DF2's lattice (a = 5.349 Å), and is 10.7 Å thick, with its lowest 50% of atoms held and Si outermost. In rev-vdW-DF2 it had the lowest surface energy of 18 endings of 9 low-index faces that aren't polar, each in its smallest cell, at chemical potentials midway between those of the film's equilibria with its two neighbouring solids. In rev-vdW-DF2's tests of this slab with Cl, CO and an adatom, a finer k-mesh than the energies' moved an energy of adsorption by up to 0.02 eV (1.6%), a wider cell (where the site was the same) by 0.01 eV (1.2%), and more held layers by 0.09 eV (7.5%), where the percentages are of those energies' mean size.", "method": "Plane-wave PAW DFT in our DFT code. rev-vdW-DF2 made the structures and vibrations, from starts that learned potentials proposed, and r²SCAN+rVV10, optB88-vdW and RPBE are single points on those structures. optB88-vdW is close kin to rev-vdW-DF2, so their agreement shows little, and RPBE has no dispersion, so it binds large fragments too weakly. A star marks what is adsorbed. Each fragment is alone in its cell on a clean face, where a film that grows is crowded and rough. Energies are electronic, with no zero-point energy unless they say so. The slab is Co36Si72, with its lowest 54 atoms held, in a cell of 1.12 nm² by 27.5 Å, with a dipole correction. Its k-mesh is 2×2 shifted for structures and 3×3 shifted for energies, which are extrapolated from a Gaussian smearing of 0.2 eV. Each energy had a search for lower electronic states. rev-vdW-DF2's also tested for a magnet, and the other methods have spin only where it found one. Wavenumbers are with the slab held still, so by the reduced mass the stretch of a bond to one of its atoms is too low, by up to about half where that atom is much the lighter. Reactants and products are each at their lowest found, and apart, from runs that aren't among those timed here. Atoms count as bonded within 1.22 times the sum of their covalent radii plus 0.1 Å, and hollows of different stacking aren't told apart.", "search": "The learned potential PET-MAD began 18 scans and 40 guesses with the bonds half made, and refined the lowest, which it also tried at 24 other places. Another learned potential climbed from 32 copies of the lowest tops. DFT tried 2 of the lowest paths, and a lower one may exist. Moves between sites and conformers are taken to be faster than the step. One calculator jumped between all these structures, which is the likely cause of any warning on its trajectory's energy.", "known_errors": ["Against 15 barriers of small molecules on Ru, Rh, Ir and NiAl, derived from measurements (three are those of functionals that match molecular beams, one of them RPBE), the mean absolute error was 0.41 eV (46% of the mean size) in rev-vdW-DF2, 0.50 (55%) in r²SCAN+rVV10, 0.35 (39%) in optB88-vdW and 0.16 (18%) in RPBE. On average rev-vdW-DF2 put the 7 from the gas 0.56 eV (77%) too low, the 5 splittings on the surface 0.29 eV (31%) too low and the 3 recombinations 0.28 eV (22%) too high. In rev-vdW-DF2, 29 differences between them of over 0.2 eV (0.87 on average) were 58% off, and 86% had the right sign. So rev-vdW-DF2 missed our pass mark (0.2 eV and 25%, with differences under 50% off and 85% right in sign). RPBE met it. Trends between faces are barely tested. No measured case had a halogen, a precursor or a large ligand, or was on Mo or a silicide.", "A random 162 steps were searched again on PET-MAD alone, about three times as hard and from another seed. In rev-vdW-DF2 its top was over 0.1 eV lower (about 14% of a typical barrier) in 24, and that much higher in 11. Only 10 of the lower ones were converged saddles that lead to the products, and those were at most 0.5 eV lower.", "As a test of the program alone, VASP made r²SCAN+rVV10 single points on the same structures for 1099 steps of smaller fragments without spin. Its barriers differed from our DFT code's by a mean 0.004 eV (0.6% of their mean size), and by at most 0.03."], "outcome": "The top is a saddle that was converged on DFT's forces, with a negative curvature along its mode. DFT relaxations from its two sides gave the structures before and after it. Those could stop at 0.05 eV/Å, so either may be a shelf and no true minimum.", "top_above_the_reactants_eV": {"rev-vdW-DF2": 0.55, "r²SCAN+rVV10": 0.64, "optB88-vdW": 0.51, "RPBE": 0.33, "range": "0.31 eV, 61% of their mean size (0.13 eV without RPBE)"}, "reaction_energy_eV": {"rev-vdW-DF2": -0.01, "r²SCAN+rVV10": -0.34, "optB88-vdW": 0.21, "RPBE": -0.29, "range": "0.55 eV, 259% of their mean size (0.55 eV without RPBE)", "signs": "differ"}, "rates": {"about": "By transition-state theory, at kT/h over the highest in free energy of the top and the two sides, with no tunnelling, diffusion or count of equivalent paths. Where two fragments meet, a constant is per site, and is to be multiplied by both coverages. The adsorbate's atoms vibrate harmonically on a rigid slab, with imaginary modes and those under 50 cm⁻¹ raised to that, which understates the entropy of what is loosely bound.", "°C": [200, 300, 400], "forward": {"rev-vdW-DF2_zero_point_change_to_the_top_eV": -0.03, "rev-vdW-DF2_prefactor_over_the_top_at_300_°C_per_s": "9.0e+13", "log10_rate_constant_per_s": {"rev-vdW-DF2": [8.3, 9.4, 10.1], "r²SCAN+rVV10": [7.4, 8.6, 9.5], "optB88-vdW": [8.7, 9.7, 10.4], "RPBE": [10.7, 11.3, 11.8], "range": [3.3, 2.7, 2.3], "range_without_RPBE": [1.3, 1.1, 0.9]}}, "backward": {"rev-vdW-DF2_zero_point_change_to_the_top_eV": -0.01, "rev-vdW-DF2_prefactor_over_the_top_at_300_°C_per_s": "1.4e+13", "log10_rate_constant_per_s": {"rev-vdW-DF2": [7.2, 8.2, 9.0], "r²SCAN+rVV10": [2.8, 4.6, 5.9], "optB88-vdW": [10.0, 10.5, 11.0], "RPBE": [6.6, 7.8, 8.6], "range": [7.2, 5.9, 5.1], "range_without_RPBE": [7.2, 5.9, 5.1]}}}, "in_rev-vdW-DF2": {"apart": {"cyclo[CH(SiI)CHCHCHCH]*": "Si to 1 Co and 2 Si; C to 1 Si (×2)", "(Cp)*": "C to 1 Si; C to 1 Co and 1 Si (×2)", "SiI*": "Si to 3 Co and 4 Si"}, "along_the_path": {"before": {"eV_against_the_top_on_the_structures_mesh": -0.38, "parting_Si2–C3_Å": 1.97, "bonded": "Si to 1 Co and 2 Si; C to 1 Si"}, "top": {"eV_against_the_top_on_the_structures_mesh": 0.0, "parting_Si2–C3_Å": 2.76, "bonded": "Si to 1 Co and 2 Si; C to 1 Si"}, "after": {"eV_against_the_top_on_the_structures_mesh": 0.0, "parting_Si2–C3_Å": 2.96, "bonded": "Si to 1 Co and 2 Si; C to 1 Si"}}, "at_the_top": {"bonds_to_the_slab_Å": {"Si2–Co(s)": [2.29], "Si2–Si(s)": [2.4, 2.41], "C11–Si(s)": [2.0]}, "own_bonds_Å": {"I1–Si2": 2.52, "C3–C5": 1.39, "C5–C7": 1.43, "C7–C9": 1.37, "C3–C11": 1.48, "C9–C11": 1.48}, "bader_charge_e": -0.41, "bader_charges_e": {"I1": -0.43, "Si2": 0.47, "C3": -0.1, "C5": -0.03, "C7": -0.02, "C9": -0.05, "C11": -0.51}, "work_function_eV": {"clean": 5.15, "with_it": 4.66}, "d_band_centre_of_the_bonded_atoms_when_clean_eV": -1.26, "largest_move_of_a_slab_atom_Å": 0.09, "wavenumbers_cm-1": "4i 25 39 62 76 93 117 166 217 238 253 386 539 623 736 759 802 808 867 879 911 955 973 1049 1063 1098 1192 1267 1372 1385 1488 2961 3105 3115 3126 3134", "structure_Å": "I1 0.00 0.00 3.38; Si2 0.07 -1.59 1.43; C3 -0.15 -3.97 2.80; H4 -1.14 -3.55 2.94; C5 0.99 -3.66 3.51; H6 1.11 -2.79 4.16; C7 2.00 -4.65 3.27; H8 3.01 -4.62 3.66; C9 1.47 -5.62 2.46; H10 1.97 -6.53 2.12; C11 0.09 -5.25 2.07; H12 -0.69 -6.01 2.25; Co(s) 0.09 -0.81 -0.72; Si(s) 2.01 -2.00 0.06; Si(s) -1.86 -2.01 0.07; Si(s) 0.06 -5.22 0.07"}}, "run_times": ["a search for a fragment's poses with the learned potential PET-MAD (120 atoms): 1,414 s on 16 vCPUs (AMD EPYC).", "a search for a step's saddles with the learned potential PET-MAD (120 atoms): 2,503 s on 16 vCPUs (AMD EPYC).", "rev-vdW-DF2 search for a saddle and its ends in our DFT code, with the learned potential PET-MAD choosing the steps (120 atoms): 866 s on 16 vCPUs (AMD EPYC).", "rev-vdW-DF2 relaxation of a slab in our DFT code (108 atoms): 32 s on 16 vCPUs (AMD EPYC).", "rev-vdW-DF2 single point on a slab in our DFT code, with a search for lower electronic states, 3 runs (108 to 120 atoms): 19 to 624 s each on 16 vCPUs (AMD EPYC).", "r²SCAN+rVV10 single point on a slab in our DFT code, with a search for lower electronic states, 2 runs (108 to 120 atoms): 115 to 281 s each on 16 vCPUs (AMD EPYC).", "optB88-vdW single point on a slab in our DFT code, with a search for lower electronic states, 2 runs (108 to 120 atoms): 45 to 82 s each on 16 vCPUs (AMD EPYC).", "RPBE single point on a slab in our DFT code, with a search for lower electronic states, 2 runs (108 to 120 atoms): 34 to 64 s each on 16 vCPUs (AMD EPYC).", "searches for saddles and their ends with a learned potential, and not DFT (120 atoms): 26 s on one shared H100.", "rev-vdW-DF2 force constants of an adsorbate by finite differences in our DFT code, 2 runs (120 atoms): 832 to 902 s each on 16 vCPUs (AMD EPYC)."]}